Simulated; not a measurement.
{"formula": "CsPb2HgBr8", "space_group": "P-1", "property": "electric field gradients and quadrupole couplings", "method": {"name": "r²SCAN+rVV10", "program": "dft", "known_error": "These runs use the DFT code's usual PAW data, as the ground state did."}, "notes": ["The gradients are for atoms at rest. Vzz is the tensor's principal value of largest size. A coupling is the size of eQVzz/h, for the isotope's tabulated quadrupole moment Q (Stone, IAEA, INDC(NDS)-0833, 2021). A site's number counts its element's sites in the structure's order.", "Spin–orbit coupling is left out, which can move the gradients at and beside Pb and Hg. In our tests it moved some heavy elements' by next to nothing, and Bi's in Bi₂Se₃ by over half.", "We haven't compared a gradient at Pb and Hg with measurement, so the known error doesn't cover it.", "The gradients are those of the magnetic state, whose order, uneven filling of the orbitals or slight distortion can give a site a gradient or an asymmetry that the structure's symmetry forbids. Where it makes a site's atoms differ, the largest is given. An NQR line leaves out the hyperfine field of that order, which would split it.", "The remaining notes are on the crystal's structure and ground state.", "Without a U, r²SCAN+rVV10 can turn an insulating oxide or halide with moments into a metal.", "r²SCAN+rVV10 can give a metal moments that are too large, or that the real one lacks, and can choose the wrong order."], "caution": "Some of these results are doubtful; see the notes after them.", "values": {"sites": {"Cs": {"Vzz_1e21_V_per_m2": 6.19, "asymmetry": 0.91, "isotope": "133Cs", "quadrupole_coupling_size_MHz": 0.514, "highest_NQR_line_MHz": 0.1}, "Pb": {"Vzz_1e21_V_per_m2": -20.0, "asymmetry": 0.66}, "Hg": {"Vzz_1e21_V_per_m2": -32.6, "asymmetry": 0.37, "Vzz_axis": "towards a neighbouring Br", "isotope": "201Hg", "quadrupole_coupling_size_MHz": 305, "highest_NQR_line_MHz": 156}, "Br1": {"Vzz_1e21_V_per_m2": 30.1, "asymmetry": 0.48, "isotope": "79Br", "quadrupole_coupling_size_MHz": 225, "highest_NQR_line_MHz": 117}, "Br2": {"Vzz_1e21_V_per_m2": 13.7, "asymmetry": 0.35, "isotope": "79Br", "quadrupole_coupling_size_MHz": 102, "highest_NQR_line_MHz": 52.0}, "Br3": {"Vzz_1e21_V_per_m2": 49.7, "asymmetry": 0.36, "isotope": "79Br", "quadrupole_coupling_size_MHz": 371, "highest_NQR_line_MHz": 189}, "Br4": {"Vzz_1e21_V_per_m2": -17.2, "asymmetry": 0.85, "isotope": "79Br", "quadrupole_coupling_size_MHz": 129, "highest_NQR_line_MHz": 71.7}}}, "structure": {"cell": {"a": 5.896, "b": 7.668, "c": 9.348, "alpha": 89.76, "beta": 108.97, "gamma": 95.48}, "sites": [["Cs", "1a", 0, 0, 0], ["Pb", "2i", 0.3144, 0.584, 0.6822], ["Hg", "1b", 0, 0, 0.5], ["Br", "2i", 0.1477, 0.7652, 0.3672], ["Br", "2i", 0.2214, 0.3157, 0.3821], ["Br", "2i", 0.2514, 0.5025, 0.0055], ["Br", "2i", 0.3904, 0.9404, 0.7837]], "relaxed_in": "r²SCAN+rVV10", "starting_structure": "a calculated one from the Alexandria database"}, "ground_state": {"method": "r²SCAN+rVV10", "program": "dft", "energy_above_hull_meV_per_atom": 50, "magnetic_order": "ferromagnetic", "kind_of_order_is_decided_in_this_method": false}, "notes_on_the_results": {"notes": ["At Cs, Pb, Br1, Br2, Br3 and Br4, a coarser mesh of k-points may change the gradient by up to a quarter, or by 0.04 × 10²¹ V/m² where it is small.", "Where the asymmetry is near 1, Vzz's sign and axis say little.", "The remaining notes are on the crystal's structure and ground state.", "The crystal's relaxation moved far from the starting structure.", "The magnetic order is undecided, since no order with opposed spins was tried.", "The ground state's Fermi level lies about 1.3 eV below a gap of about 0.9 eV, with 1 hole between them for every 12 atoms."]}, "run_times": {"this_property": ["r²SCAN+rVV10 single point with electric field gradients (12 atoms, 528 k-points, spin-polarised): 2.4 min on 16 vCPUs (Intel Xeon).", "r²SCAN+rVV10 single point with electric field gradients on a coarser k-mesh as a check (12 atoms, 256 k-points, spin-polarised): 30 s on 16 vCPUs (Intel Xeon).", "Together these used 46 vCPU-minutes."]}}